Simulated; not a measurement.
{"formula": "Zn2SnSe4", "space_group": "I-4", "property": "point defect", "of": {"defect": "Sb on Sn's site"}, "method": {"name": "r²SCAN+rVV10 supercell at one k-point, searched from several starting structures in PBEsol, corrected for its size, and set against HSE06's band edges", "program": "VASP 6.6.1, with our DFT code for the band edges and the permittivity, and pydefect 0.10.1 for the correction"}, "notes": ["Charges from +1 to −3 were calculated, in a supercell of 56 atoms whose images lie 11.2 Å apart. There, at one mean-value k-point, away from Γ, VASP relaxed 19 defect structures with PBEsol, and then, with r²SCAN+rVV10, the best at each charge that the defect held. A relaxation stops, often at its first step in the second functional, once it is predicted to gain under 4 meV more in the first or 8 meV in the second, and that gain is counted. One that runs out of steps may have up to 50 meV left. The size correction (after Kumagai and Oba) uses a static permittivity of 10.3 to 10.5 by axis.", "The remaining notes are on the crystal's structure and ground state.", "The gap in r²SCAN+rVV10 is typically 20 to 30% too narrow, by our tests.", "With spin–orbit coupling a gap in r²SCAN+rVV10 is usually too narrow, so it needn't be nearer the real one than the gap without."], "caution": "Some of these results are doubtful; see the notes after them.", "values": {"host_band_gap_eV": 1.77, "stable_charges": [1, 0, -1], "transition_levels": [{"charges": "+1/0", "above_valence_band_eV": 1.01, "below_conduction_band_eV": 0.76}, {"charges": "0/-1", "above_valence_band_eV": 1.41, "below_conduction_band_eV": 0.36}], "formation_energy_with_fermi_level_at_valence_band_top_eV": {"+1": -0.13, "0": 0.88, "-1": 2.29, "-2": 4.97}, "formation_energy_with_fermi_level_in_mid_gap_eV": 0.75, "growth_for_these_energies": {"favours_the_defect": "most", "chemical_potentials_from_elements_at_0_K_eV": {"Sb": -0.73, "Sn": -1.33}, "in_equilibrium_with": ["the phases into which the crystal would decompose, in its place", "solid SnSe₂ from the Materials Project", "solid SbSe₂ (structure by analogy)"]}, "unpaired_electrons": {"+1": 0, "0": 1, "-1": 0}, "capture_of_a_carrier": {"charge_before": 0, "captures": "hole", "zero_phonon_line_eV": 1.01, "relaxation_energy_eV": 0.31, "mean_phonon_energy_meV": 20, "huang_rhys_factor": 15.3, "classical_barrier_to_nonradiative_capture_eV": 0.4, "emission_peak_if_radiative_eV": 0.7, "emission_width_at_300_K_eV": 0.3}}, "structure": {"cell": {"a": 5.586, "c": 11.244}, "sites": [["Zn", "2a", 0, 0, 0], ["Zn", "2c", 0, 0.5, 0.25], ["Sn", "2b", 0, 0, 0.5], ["Se", "8g", 0.2277, 0.2586, 0.8634]], "relaxed_in": "r²SCAN+rVV10", "starting_structure": "a calculated one from the Alexandria database"}, "ground_state": {"method": "r²SCAN+rVV10", "program": "our DFT code", "energy_above_hull_meV_per_atom": 27, "magnetic_order": "none"}, "notes_on_the_results": {"notes": ["Aligned by the mean electrostatic potential, HSE06's valence-band top lies 0.29 eV below r²SCAN+rVV10's, and its conduction-band bottom 0.23 eV above r²SCAN+rVV10's, whose gap is 1.25 eV with the supercell's settings. These values leave out spin–orbit coupling, which narrows the ground state's gap by 0.11 eV. Unless it is said below, a deep level stays put while those edges move, so its depth changes by that edge's shift.", "At a charge of +1, it has 4 Se at 2.54 Å, where Sn had 4 Se at 2.55 Å. At a charge of 0, with one unpaired electron and 86% of the atoms' spin on four Se and one Sb, it has 4 Se at 2.61 to 2.64 Å, where Sn had 4 Se at 2.55 Å. At a charge of −1, it has 4 Se at 2.67 to 2.75 Å, where Sn had 4 Se at 2.55 Å, and lies 0.4 Å off the site.", "These energies put the crystal 27 meV per atom above its competing phases of other formulas, which is within the functional's error, so it is taken as level with them, which narrows the chemical potentials' range or fixes them.", "At a charge of 0 the defect can capture a hole from the valence-band top, which frees 1.01 eV. The atoms then move, by 2.9 amu^½ Å in mass-weighted distance, and give 0.31 eV to phonons, so the emission peaks at 0.70 eV. Of that relaxation, 0.05 eV is the correction for the cell's size, mostly for the ions' polarisation beyond it. The motion and its forces are only those within the cell. By the forces that set off that motion, the phonons' mean energy is 20 meV, and so the Huang–Rhys factor is 15. That makes the band 0.19 eV wide at half its height in the cold, and 0.30 eV at 300 K. The two states' parabolas cross 0.40 eV up, which is the classical barrier to capture without light. Any error in HSE06's gap passes into these energies. Stiff modes rule the phonons' mean energy, so the Huang–Rhys factor is a lower bound. In our tests in GaN, this method's emission peaks were 0.15 to 0.9 eV too low.", "These numbers aren't settled, and are only for information. With the Fermi level at the valence-band top, the formation energy came out at 6.79 eV at a charge of −3.", "With the Fermi level less than 0.13 eV above the valence-band top its energy is below zero, so it would form until it had pushed the Fermi level back.", "At a charge of −2, where it isn't stable, the last carriers may be the band's own, which only so small a cell holds near the defect. Only the nearest neighbours are listed, so longer bonds may be left out.", "Another form of this crystal is 2 meV per atom lower, so this one may be unstable to a distortion that this supercell can't hold."], "on_the_method": {"known_error": "Twenty donors' levels were 0.15 eV from measured ones on average, but the seven deeper than 0.1 eV were 0.4 off and the worst 1.4; formation energies were 0.5 eV off for Schottky and Frenkel pairs, nearly all in halides, and a like calculation of neutral oxygen vacancies was 0.8 eV off."}}, "run_times": {"this_property": ["Our DFT code, r²SCAN single point, 2 runs (7 atoms): 6 s (4×4×4 k-mesh) and 11 s (245 k-points) on 4 vCPUs (AMD EPYC).", "Our DFT code, r²SCAN single point with band energies, 3 runs (7 atoms): from 7 s (4×4×4 k-mesh, bands at 3 k-points) to 11 s (4×4×4 k-mesh, bands at 49 k-points) on 4 vCPUs (AMD EPYC), summing to 26 s.", "Our DFT code, HSE06 single point with band energies (7 atoms, 5×5×5 k-mesh, bands at 2 k-points): 86 s on 16 vCPUs (AMD EPYC).", "Our DFT code, r²SCAN DFPT Γ-point phonons, permittivity and Born charges with their ground state (7 atoms, 128 k-points, further k-points of its own for the field's response): 49 s on 16 vCPUs (AMD EPYC).", "pydefect, finite-size charge corrections, 22 runs: 2 to 3 s each on 4 vCPUs (AMD EPYC), summing to 45 s.", "Its runs, timed or not, include those on the perfect crystal, and any on an element, but not those behind its hull of competing phases."]}}